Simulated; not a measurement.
{"formula": "Ba4Cu3Ge20", "space_group": "Pm-3n", "property": "formation and cohesive energy", "units": {"formation energy": "eV per atom", "cohesive energy": "eV per atom"}, "notes": ["The measured volume is a single paper's, mostly at room temperature, and other papers' can differ from it by 1 or 2%.", "These energies are for 0 K, without zero-point motion, and without spin–orbit coupling unless their method names it.", "The starting structure is a measured one from the Crystallography Open Database, with 54 atoms in the primitive cell.", "A method without structure_from relaxed the crystal itself. Its time sums all of its runs on this crystal, with any search of magnetic orders. A method with structure_from starts from that ground state, whose runs its time leaves out, and so does one with relaxed_again_from, which then relaxes the crystal by its own method. Runs on elements and free atoms, which many crystals share, are mostly left out too. Machines differ, so like runs' times can differ severalfold. K-points are counted before symmetry."], "calculated": {"the local density approximation": [{"method": "LDA", "program": "our DFT code", "notes": ["Its PAW files were made for PBE, and in tests two programs' LDA formation energies typically differed by 0.01 eV per atom, and by 0.02 in oxides."], "values": {"formation energy": -0.331}, "volume_above_measured_percent": -4.7, "vCPU_hours": 1.2, "longest_run": "Our DFT code, LDA single point with band energies (54 atoms, 54 k-points, bands at 19 k-points): 1.8 min on 16 vCPUs (Intel Xeon)"}], "GGAs": [{"method": "AM05", "program": "VASP 6.6.1", "values": {"formation energy": -0.295}, "volume_above_measured_percent": -1.8}, {"method": "BLYP", "program": "our DFT code", "values": {"formation energy": -0.257}, "volume_above_measured_percent": 11.4, "vCPU_hours": 1.5, "longest_run": "Our DFT code, BLYP relaxation (54 atoms, 32 k-points, 6 steps): 84 s on 16 vCPUs (Intel Xeon)"}, {"method": "PBE", "program": "our DFT code", "values": {"formation energy": -0.287}, "volume_above_measured_percent": 3.6, "vCPU_hours": 0.79, "longest_run": "Our DFT code, PBE single point (54 atoms, 32 k-points, light settings): 58 s on 4 vCPUs (AMD EPYC)"}, {"method": "PBEsol", "program": "our DFT code", "values": {"formation energy": -0.32}, "volume_above_measured_percent": -1.6, "vCPU_hours": 1.1, "longest_run": "Our DFT code, PBEsol single point with band energies (54 atoms, 54 k-points, bands at 19 k-points): 1.8 min on 16 vCPUs (Intel Xeon)"}, {"method": "revPBE", "program": "our DFT code", "values": {"formation energy": -0.271}, "volume_above_measured_percent": 6.2, "vCPU_hours": 1.2, "longest_run": "Our DFT code, revPBE single point (54 atoms, 5×5×5 k-mesh): 96 s on 16 vCPUs (Intel Xeon)"}, {"method": "RPBE", "program": "our DFT code", "values": {"formation energy": -0.264}, "volume_above_measured_percent": 7.2, "vCPU_hours": 2.0, "longest_run": "Our DFT code, RPBE single point with band energies (54 atoms, 54 k-points, bands at 19 k-points): 3.3 min on 16 vCPUs (Intel Xeon)"}], "GGAs with dispersion forces": [{"method": "BEEF-vdW", "program": "VASP 6.6.1", "values": {"formation energy": -0.27}, "volume_above_measured_percent": 6.4}, {"method": "optB86b-vdW", "program": "VASP 6.6.1", "values": {"formation energy": -0.324}, "volume_above_measured_percent": 0.6}, {"method": "optB88-vdW", "program": "VASP 6.6.1", "values": {"formation energy": -0.318}, "volume_above_measured_percent": 3.0}, {"method": "PBE+D3", "program": "our DFT code", "values": {"formation energy": -0.306}, "volume_above_measured_percent": -0.2, "vCPU_hours": 0.66, "longest_run": "Our DFT code, PBE+D3 single point (54 atoms, 32 k-points, light settings): 60 s on 4 vCPUs (AMD EPYC)"}, {"method": "rev-vdW-DF2", "program": "VASP 6.6.1", "values": {"formation energy": -0.317}, "volume_above_measured_percent": 1.3}, {"method": "revPBE+D3", "program": "our DFT code", "values": {"formation energy": -0.292}, "volume_above_measured_percent": -1.2, "vCPU_hours": 1.0, "longest_run": "Our DFT code, revPBE+D3 single point with band energies (54 atoms, 54 k-points, bands at 19 k-points): 1.9 min on 16 vCPUs (Intel Xeon)"}, {"method": "rVV10", "program": "VASP 6.6.1", "values": {"formation energy": -0.291}, "volume_above_measured_percent": 6.5}, {"method": "vdW-DF-cx", "program": "VASP 6.6.1", "values": {"formation energy": -0.334}, "volume_above_measured_percent": -1.1}, {"method": "vdW-DF2", "program": "VASP 6.6.1", "values": {"formation energy": -0.271}, "volume_above_measured_percent": 15.7}, {"method": "vdW-DF3-opt2", "program": "VASP 6.6.1", "values": {"formation energy": -0.32}, "volume_above_measured_percent": 0.9}], "meta-GGAs": [{"method": "LAK", "program": "VASP 6.6.1", "values": {"formation energy": -0.228}, "volume_above_measured_percent": 6.1}, {"method": "MS2", "program": "VASP 6.6.1", "values": {"formation energy": -0.297}, "volume_above_measured_percent": -2.2}, {"method": "revTPSS", "program": "VASP 6.6.1", "notes": ["In our tests this functional took one or more elements, which it isn't run on, to energies that seem too low by over 0.1 eV per atom. A compound could do the same."], "values": {"formation energy": -0.328}, "volume_above_measured_percent": -1.3}, {"method": "r²SCAN", "program": "our DFT code", "values": {"formation energy": -0.321, "cohesive energy": 3.93}, "volume_above_measured_percent": 0.3, "vCPU_hours": 1.7, "longest_run": "Our DFT code, r²SCAN single point with band energies (54 atoms, 54 k-points, bands at 19 k-points): 3.9 min on 16 vCPUs (Intel Xeon)"}, {"method": "r²SCAN", "program": "VASP 6.6.1", "values": {"formation energy": -0.325, "cohesive energy": 3.93}, "volume_above_measured_percent": 0.3}, {"method": "r²SCAN+D3", "program": "our DFT code", "values": {"formation energy": -0.328}, "volume_above_measured_percent": -1.4, "vCPU_hours": 1.2, "longest_run": "Our DFT code, r²SCAN+D3 single point (54 atoms, 5×5×5 k-mesh): 70 s on 16 vCPUs (Intel Xeon)"}, {"method": "r²SCAN+D4", "program": "our DFT code", "values": {"formation energy": -0.318}, "volume_above_measured_percent": -0.8, "vCPU_hours": 1.2, "longest_run": "Our DFT code, r²SCAN+D4 single point with band energies (54 atoms, 54 k-points, bands at 19 k-points): 1.8 min on 16 vCPUs (Intel Xeon)"}, {"method": "r²SCAN+rVV10", "program": "our DFT code", "values": {"formation energy": -0.338, "cohesive energy": 4.14}, "volume_above_measured_percent": -1.1, "vCPU_hours": 2.7, "longest_run": "Our DFT code, r²SCAN+rVV10 single point (54 atoms, 5×5×5 k-mesh): 3.1 min on 16 vCPUs (Intel Xeon)"}, {"method": "SCAN", "program": "VASP 6.6.1", "values": {"formation energy": -0.336}, "volume_above_measured_percent": -1.0}], "hybrid functionals": [{"method": "B3LYP", "program": "our DFT code", "values": {"formation energy": -0.262}, "volume_above_measured_percent": 7.1, "vCPU_hours": 7.1, "longest_run": "Our DFT code, B3LYP relaxation (54 atoms, 4 k-points, 5 steps): 12 min on 32 vCPUs (AMD EPYC)"}, {"method": "HSE06", "program": "our DFT code", "values": {"formation energy": -0.292}, "volume_above_measured_percent": 1.1, "vCPU_hours": 4.5, "longest_run": "Our DFT code, HSE06 relaxation (54 atoms, 4 k-points, 4 steps): 7.5 min on 32 vCPUs (AMD EPYC)"}, {"method": "HSE06+D3", "program": "our DFT code", "values": {"formation energy": -0.333}, "volume_above_measured_percent": -3.7, "vCPU_hours": 7.5, "longest_run": "Our DFT code, HSE06+D3 relaxation (54 atoms, 4 k-points, 4 steps): 11 min on 32 vCPUs (Intel Xeon)"}, {"method": "HSEsol", "program": "our DFT code", "values": {"formation energy": -0.313}, "volume_above_measured_percent": -2.1, "vCPU_hours": 7.0, "longest_run": "Our DFT code, HSEsol relaxation (54 atoms, 4 k-points, 4 steps): 12 min on 32 vCPUs (AMD EPYC)"}, {"method": "PBE0", "program": "our DFT code", "values": {"formation energy": -0.291}, "volume_above_measured_percent": 0.9, "vCPU_hours": 10, "longest_run": "Our DFT code, PBE0 relaxation (54 atoms, 4 k-points, 4 steps): 18 min on 32 vCPUs (Intel Xeon)"}, {"method": "r²SCAN0", "program": "our DFT code", "values": {"formation energy": -0.312}, "volume_above_measured_percent": -0.6, "vCPU_hours": 5.9, "longest_run": "Our DFT code, r²SCAN0 relaxation (54 atoms, 4 k-points, 4 steps): 10 min on 32 vCPUs (AMD EPYC)"}, {"method": "r²SCANh", "program": "our DFT code", "values": {"formation energy": -0.319}, "volume_above_measured_percent": 0.0, "vCPU_hours": 6.6, "longest_run": "Our DFT code, r²SCANh relaxation (54 atoms, 4 k-points, 4 steps): 11 min on 32 vCPUs (AMD EPYC)"}]}, "without_a_value": [{"methods": ["OFR2 in VASP"], "why": "Our set-up doesn't run it."}]}